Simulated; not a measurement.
{"formula": "La2Th2O7", "space_group": "P-4m2", "property": "relaxed structure and formation energy", "method": {"name": "r²SCAN", "program": "our DFT code", "known_error": "On oxides and halides in our tests, it missed measured formation enthalpies by 0.07 eV per atom and volumes by 1% on average. Its competing phases and elements may have used any of our builds. Put on one zero, their energies agreed within 0.13 meV per atom in nine of ten, but about one magnetic run in fifty ended in another state."}, "notes": ["A learned potential took the relaxation's first steps, and DFT finished it. No distortion of lower symmetry was looked for, except any that an order of spins or orbitals brings, so the crystal may be unstable against one.", "The values with spin–orbit coupling rest on a further run, with no atom moved. All the others leave it out. In our tests on ThN and ThTe, the coupling raised the formation energy by 0.01 eV per atom in our DFT code, but by 0.06 and 0.03 in VASP.", "The hull is built from a list of measured and predicted phases of these elements, in the same method. Most of those were relaxed by a learned potential and then loosely by DFT, which in a few left the potential's cell as it was.", "In our tests the cohesive energies of Th to Cm missed by up to 1 eV per atom.", "A label such as O1 counts that element's sites, in the structure's order.", "The formation energy is relative to double hcp La, fcc Th and O₂ molecules.", "The relaxed crystal is itself among the listed phases, one from the Materials Project.", "Thorium has no stable isotope, so this crystal is radioactive.", "The gap in r²SCAN is typically 20 to 30% too narrow, by our tests."], "caution": "Some of these results are doubtful; see the notes after them.", "values": {"formation_energy_eV_per_atom": -3.9, "energy_above_hull_meV_per_atom": 61, "cohesive_energy_eV_per_atom": 7.5, "band_gap_eV": 3.22, "gap_is_direct": false, "least_direct_gap_eV": 3.28, "density_g_per_cm3": 7.85, "volume_Å3_per_atom": 16.43, "magnetic_order": "none", "formation_energy_with_spin_orbit_eV_per_atom": -3.9, "band_gap_with_spin_orbit_eV": 3.18, "least_direct_gap_with_spin_orbit_eV": 3.24, "dimensions_of_bonding": 3, "is_polar": false, "nearest_neighbours_Å": {"La–O": 2.32, "Th–O": 2.38}, "neighbours": {"La": "6 O (2 at 2.32, 2 at 2.42 and 2 at 2.57 Å)", "Th": "8 O (2 at 2.38, 4 at 2.43 and 2 at 2.49 Å) [ThO₈ cube]", "O1 and O2": "4 Th at 2.43 Å", "O3": "4 La at 2.57 Å", "O4 and O5": "2 La at 2.32 to 2.42 Å and 2 Th at 2.38 to 2.49 Å"}, "shortest_distances_of_other_pairs_Å": {"La–Th": 3.89, "Th–Th": 3.97, "La–La": 3.98}, "lowest_mixture_of_other_formulas": [{"formula": "ThO2", "space_group": "Fm-3m", "share_of_atoms": 0.545, "formation_energy_eV_per_atom": -4.194, "structure_is_from": "the Materials Project"}, {"formula": "La2O3", "space_group": "P-3m1", "share_of_atoms": 0.455, "formation_energy_eV_per_atom": -3.683, "structure_is_from": "the Materials Project"}], "energy_above_that_mixture_meV_per_atom": 61}, "structure": {"cell": {"a": 3.977, "c": 11.427}, "sites": [["La", "2g", 0, 0.5, 0.3579], ["Th", "2g", 0, 0.5, 0.8776], ["O", "1a", 0, 0, 0], ["O", "1b", 0.5, 0.5, 0], ["O", "1c", 0.5, 0.5, 0.5], ["O", "2e", 0, 0, 0.2529], ["O", "2f", 0.5, 0.5, 0.237]], "relaxed_in": "r²SCAN", "before_relaxation": {"source": "a calculated one from the Materials Project", "space_group": "P-4m2", "cell": {"a": 3.993, "c": 11.454}, "sites": [["La", "2g", 0, 0.5, 0.3582], ["Th", "2g", 0, 0.5, 0.8774], ["O", "1a", 0, 0, 0], ["O", "1b", 0.5, 0.5, 0], ["O", "1c", 0.5, 0.5, 0.5], ["O", "2e", 0, 0, 0.2545], ["O", "2f", 0.5, 0.5, 0.2368]]}}, "notes_on_the_results": {"notes": ["Through its 6 O, La shares edges with 2 La and 4 Th, and corners with 6 La (La–O–La 114 to 118°). Through its 8 O, Th shares edges with 4 La and 8 Th.", "Learned potentials relaxed some other structures of this formula and put them higher, and DFT didn't calculate them, so one may still be lower. The nearest is in space group Fd-3m, and is estimated to lie about 55 meV per atom higher.", "No moments survive from a start with parallel spins.", "The band gap is indirect, from X to Γ. The least direct gap lies at Γ."]}, "run_times": {"relaxation_and_ground_state": ["Our DFT code, r²SCAN single point, 3 runs (11 atoms): from 9 s (32 k-points) to 16 s (50 k-points, spin-polarised) on 4 vCPUs (Intel Xeon), summing to 37 s.", "Our DFT code, r²SCAN relaxation (11 atoms, 50 k-points, 5 steps): 15 s on 4 vCPUs (Intel Xeon).", "Our DFT code, r²SCAN single point with band energies, 2 runs (11 atoms, 50 k-points): 13 s (bands at 20 k-points) and 25 s (bands at 45 k-points) on 4 vCPUs (Intel Xeon).", "Our DFT code, r²SCAN+SOC single point with band energies (11 atoms, 32 k-points, bands at 8 k-points): 24 s on 4 vCPUs (Intel Xeon).", "Together these used 7.6 vCPU-minutes."]}}